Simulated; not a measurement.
{"formula": "Lu2Cu2In", "space_group": "P4/mbm", "property": "Bader charges", "method": {"name": "r²SCAN, with Bader's analysis of the density", "program": "our DFT code", "known_error": "In our tests on over 100 crystals, our DFT code's and VASP's mean charges of an element differed by 0.01 e in the median, and by about 0.3 e at most, in perchlorates, where our DFT code's match a calculation with all the electrons."}, "notes": ["A Bader charge is not an oxidation state: in a salt it's usually smaller, and in an alloy it also counts how the atoms share the space.", "Our own script averages the atoms' charges, and gives any maximum of the density on a bond between two like atoms of a non-metal or metalloid to those atoms.", "Electrons between the atoms, as in an electride, count as an atom's unless the density has a maximum there."], "values": {"mean_charges_e": {"Lu": 1.54, "Cu": -1.18, "In": -0.72}, "mean_basin_volumes_Å3": {"Lu": 15.5, "Cu": 20.1, "In": 27.1}}, "structure": {"cell": {"a": 7.349, "c": 3.644}, "sites": [["Lu", "4g", 0.1704, 0.6704, 0], ["Cu", "4h", 0.3783, 0.8783, 0.5], ["In", "2b", 0, 0, 0.5]], "relaxed_in": "r²SCAN", "starting_structure": "a calculated one from the Materials Project"}, "ground_state": {"method": "r²SCAN", "program": "our DFT code", "energy_above_hull_meV_per_atom": 0, "magnetic_order": "none"}, "run_times": {"this_property": ["Our DFT code, r²SCAN single point with Bader charges (10 atoms, 448 k-points): 44 s on 4 vCPUs (AMD EPYC)."]}}